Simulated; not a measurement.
{"formula": "NaSb", "space_group": "P2_1/c", "property": "relaxed structure and ground state", "method": {"name": "HSEsol", "program": "dft", "in_general": "The crystal is relaxed with density functional theory in a plane-wave PAW code, using HSEsol, a hybrid of PBEsol with a quarter of exact exchange at short range, with spin. DFT starts from a learned potential's guess (PET-MAD or PET-OMat) where that lies near the starting structure, and from the starting structure too where the guess goes far. A few collinear magnetic orders are tried wherever a moment survives, and the relaxation keeps the starting symmetry unless such an order lowers it. All this is at 0 K, for perfectly ordered crystals, without zero-point energy, spin–orbit coupling, a Hubbard U or long-range dispersion forces. Here r²SCAN relaxes each crystal first and searches its magnetic orders. HSEsol then relaxes it again on a coarser k-mesh, and its energy is corrected to the usual mesh by the change that r²SCAN shows between the two. In HSE06, where we tested it, that leaves an error of about 2 meV per atom in an insulator, and up to 20 in a metal. Where both functionals give a crystal no moments and a gap of over 0.15 eV, and r²SCAN shows that the coarser mesh displaces its structure, that is corrected in the same way.", "caveats": ["HSEsol keeps HSE06's screening length, which HSE06's authors chose partly by its agreement with 13 solids' measured band gaps, and this crystal may have been among them."]}, "structure": {"cell": {"a": 6.733, "b": 6.288, "c": 12.368, "beta": 117.52}, "sites": [["Na", "4e", 0.2277, 0.1021, 0.3264], ["Na", "4e", 0.2324, 0.6616, 0.5388], ["Sb", "4e", 0.2914, 0.1598, 0.605], ["Sb", "4e", 0.3088, 0.6, 0.2959]], "relaxed_in": "HSEsol", "starting_structure": "a measured one from the Crystallography Open Database", "before_relaxation": {"space_group": "P2_1/c", "cell": {"a": 6.8, "b": 6.34, "c": 12.48, "beta": 117.6}, "sites": [["Na", "4e", 0.2108, 0.1108, 0.3251], ["Na", "4e", 0.2179, 0.6725, 0.5409], ["Sb", "4e", 0.2932, 0.1599, 0.6051], ["Sb", "4e", 0.3076, 0.6006, 0.2954]]}}, "values": {"volume_Å3_per_atom": 29.02, "density_g_per_cm3": 4.14, "formation_energy_eV_per_atom": -0.387, "band_gap_eV": 0.91, "least_direct_gap_eV": 1.11, "magnetic_order": "none"}, "measured": ["Measured at an unlisted temperature: a = 6.800 Å, b = 6.340 Å, c = 12.480 Å and β = 117.60° (Wyckoff, Crystal Structures, volume 1, 1963; COD 9008950). The relaxed volume is 2.6% smaller. In the measured cell, the relaxed fractional coordinates put every atom within 0.14 Å of its measured place."], "notes_on_the_results": {"notes": ["Relaxed NaSb: space group P2_1/c, 16 atoms in the primitive cell, 29.02 Å³ per atom, 4.14 g/cm³", "Neighbours: Na1 has 6 Sb at 3.21 to 3.37 Å and 3 Na (1 at 3.55, 1 at 3.81 and 1 at 3.94 Å). Na2 has 6 Sb at 3.22 to 3.33 Å and 4 Na at 3.47 to 3.94 Å. Sb1 has 2 Sb at 2.83 Å (106° apart) and 6 Na at 3.22 to 3.37 Å. Sb2 has 2 Sb at 2.83 Å (110° apart) and 6 Na at 3.21 to 3.33 Å.", "DFT ends in this structure both from the starting structure and from a learned potential's guess. Those two relaxations were in r²SCAN, from whose result HSEsol went on.", "Formation energy: −0.387 eV per atom, from bcc Na (space group Im-3m) and rhombohedral Sb (space group R-3m).", "Magnetism: no moments.", "r²SCAN had relaxed the crystal to 29.83 Å³ per atom.", "Band gap (HSEsol): 0.91 eV, indirect, from a point near k = (0.5, 0.38, −0.02) to a point near k = (0.27, 0, −0.07). The least direct gap is 1.11 eV, at a point near k = (0.26, 0, 0.03). On this structure r²SCAN's gap is 0.75 eV, and its least direct gap is 0.92 eV. Here k is in the reciprocal axes of the conventional cell."]}, "run_times": {"this_calculation": ["r²SCAN single point, 3 runs (16 atoms): from 7 s (18 k-points) to 31 s (24 k-points, spin-polarised) on 4 vCPUs, summing to 65 s.", "r²SCAN single point, 2 runs (16 atoms): 8 s (96 k-points) and 10 s (90 k-points) on 16 vCPUs.", "r²SCAN relaxation, 2 runs (16 atoms): 7 s (18 k-points, 4 steps) and 13 s (48 k-points, 5 steps) on 16 vCPUs (Intel Xeon).", "HSEsol relaxation (16 atoms, 18 k-points, 5 steps): 9.8 min on 16 vCPUs (Intel Xeon).", "r²SCAN single point with band energies, 3 runs (16 atoms, 48 k-points): from 9 s (bands at 58 k-points) to 15 s (bands at 60 k-points) on 16 vCPUs, summing to 35 s.", "HSEsol single point with band energies (16 atoms, 36 k-points, bands at 4 k-points): 99 s on 32 vCPUs (AMD EPYC).", "Together these used 3.9 vCPU-hours."]}}